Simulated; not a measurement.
{"fragment": "H", "formula": "H", "covered_by": "Si*, 9 in the cell, or 6.1 a nm²", "face": "CoSi₂(111)", "about": "Part of a network of reactions for the thermal atomic layer deposition of CoSi2 on itself. The slab was cut from the crystal at rev-vdW-DF2's lattice (a = 5.349 Å), and is 10.7 Å thick, with its lowest 50% of atoms held and Si outermost. In rev-vdW-DF2 it had the lowest surface energy of 18 endings of 9 low-index faces that aren't polar, each in its smallest cell, at chemical potentials midway between those of the film's equilibria with its two neighbouring solids. In rev-vdW-DF2's tests of this slab with Cl, CO and an adatom, a finer k-mesh than the energies' moved an energy of adsorption by up to 0.02 eV (1.6%), a wider cell (where the site was the same) by 0.01 eV (1.2%), and more held layers by 0.09 eV (7.5%), where the percentages are of those energies' mean size.", "method": "Plane-wave PAW DFT in our DFT code. rev-vdW-DF2 made the structures and vibrations, from starts that learned potentials proposed, and r²SCAN+rVV10, optB88-vdW and RPBE are single points on those structures. optB88-vdW is close kin to rev-vdW-DF2, so their agreement shows little. RPBE has no dispersion, so it binds large fragments too weakly, to the slab and to each other. A star marks what is adsorbed. Energies are electronic, with no zero-point energy unless they say so. PET-MAD ran with D3 dispersion. The slab is Co48Si96, with its lowest 72 atoms held, in a cell of 1.49 nm² by 27.5 Å, with a dipole correction. Its k-mesh is 2×2 shifted for structures and 3×3 shifted for energies, which are extrapolated from a Gaussian smearing of 0.2 eV. Each energy had a search for lower electronic states. rev-vdW-DF2's also tested for a magnet, and the other methods have spin only where it found one. In a bond or a structure the slab's atoms are marked (s) and the layer's (l), and z is from the slab's highest atom under the layer alone. Atoms count as bonded within 1.22 times the sum of their covalent radii plus 0.1 Å, and hollows of different stacking aren't told apart. Wavenumbers are with the slab held still, so by the reduced mass the stretch of a bond to one of its atoms is too low, by up to about half where that atom is much the lighter. The layer is held still too, so the stretch of a heavy atom's bond to one of its light atoms can be several times too low. The layer serves as the surface. Its atoms stay near their places in the lowest arrangement found in which all touch the slab, and none of the slab's moves by over about 1.8 Å. Each energy is taken against that layer alone. Whatever the equation names is added to the whole layer. Whether such a layer would form, or last at a process's temperature, isn't tested here.", "the_layer_alone_in_rev-vdW-DF2": {"copies_by_their_bonds": {"Si to 1 Co and 3 Si": 4, "Si to 1 Co and 2 Si": 2, "Si to 1 Si": 2, "Si to 1 Co and 1 Si": 1}, "contacts_of_bonding_length_between_copies": {"Si–Si": 10}}, "known_errors": ["Against 9 binding energies of H, O and small molecules on Ru, Rh and Ir, derived from measurements, the mean absolute error was 0.33 eV (29% of the mean size) in rev-vdW-DF2, 0.49 (43%) in r²SCAN+rVV10, 0.33 (29%) in optB88-vdW and 0.29 (25%) in RPBE. In rev-vdW-DF2, all of them were too strong. RPBE's error is mostly that of NH₃ and two alkanes, which it binds too weakly or not at all. In rev-vdW-DF2, 7 differences between them of over 0.2 eV (0.61 on average) were 25% off, and 100% had the right sign. So rev-vdW-DF2 missed our pass mark (0.2 eV and 25%, with differences under 50% off and 85% right in sign). Trends between faces are barely tested. No measured case had a halogen, a precursor or a large ligand, or was on Mo or a compound.", "That check is of clean faces. Among spectators only two values were checked, water's binding among O on Ru and CO's barrier to burning among O on Rh (with 0.44 of a layer, against the measured 0.5), and the mean absolute error was 0.18 eV (20% of the mean size) in rev-vdW-DF2, 0.33 (37%) in r²SCAN+rVV10, 0.18 (21%) in optB88-vdW and 0.27 (30%) in RPBE. These are too few for a pass.", "A lower arrangement may exist. A fragment that is no step's reactant has seldom had such a start.", "Of 161 random states and tops on covered faces, a search twice as long from another seed found one lower by over 0.1 eV for 29 (18%), by 1.12 eV at most, and only a higher one for 25. It found one for 1 of the 2 that had none.", "In 14 random cases with no spin in the narrower cells, VASP's r²SCAN+rVV10 gave the saddles' heights over their two ends within 0.008 eV of this program's on average (1.0% of their mean size), and 0.04 eV at worst."], "search": "The learned potential PET-MAD relaxed 32 starts. Another learned potential relaxed the lowest again, with more starts. DFT relaxed 4 of the proposed structures.", "reaction": "0.5 H2(g) → H*", "its_energy_eV": {"covered": {"rev-vdW-DF2": -0.56, "r²SCAN+rVV10": -0.81, "optB88-vdW": -0.55, "RPBE": -0.43, "range": "0.38 eV, 65% of their mean size (0.26 eV without RPBE)", "signs": "agree"}, "clean": {"rev-vdW-DF2": -0.35, "r²SCAN+rVV10": -0.5, "optB88-vdW": -0.31, "RPBE": -0.27}}, "rise_from_the_clean_face_eV": {"rev-vdW-DF2": -0.2, "r²SCAN+rVV10": -0.31, "optB88-vdW": -0.24, "RPBE": -0.16, "range": "0.15 eV, 66% of their mean size (0.11 eV without RPBE)", "signs": "agree"}, "in_rev-vdW-DF2": {"bonded": "H to 1 Si", "bonded_on_the_clean_face": "H to 1 Co and 1 Si", "bonds_to_the_slab_Å": {"H1–Si(l)": [1.5]}, "bader_charge_e": -0.62, "work_function_eV": {"the_layer_alone": 4.87, "with_it": 4.71}, "wavenumbers_cm-1": "507 579 2051", "structure_Å": "H1 0.00 0.00 3.99; Si(l) -0.04 0.01 2.49"}, "notes": ["Some of the clean face's values are from a cell of another width."], "doubts": ["Some of these results are doubtful; see the notes after them."], "notes_on_the_results": {"doubts": ["H* moves distant atoms of the slab or the layer by up to 0.98 Å, so its energy may include a change of the face itself."]}, "run_times": ["a search for a fragment's layers with the learned potential PET-MAD (179 atoms): 16,302 s on 16 vCPUs (Intel Xeon).", "anneals by molecular dynamics, and relaxations with a learned potential, and not DFT (153 atoms): 52 s on one shared H100.", "relaxations with a learned potential, and not DFT, 2 runs (153 to 154 atoms): 1 to 4 s each on one shared H100.", "rev-vdW-DF2 relaxation of a slab in our DFT code, 9 runs (153 to 154 atoms): 98 to 209 s each on 16 vCPUs (AMD EPYC, Intel Xeon).", "rev-vdW-DF2 single point on a slab in our DFT code, with a search for lower electronic states, 3 runs (153 to 154 atoms): 56 to 2,882 s each on 16 vCPUs (Intel Xeon).", "a search for a fragment's poses with the learned potential PET-MAD (154 atoms): 201 s on 16 vCPUs (AMD EPYC).", "r²SCAN+rVV10 single point on a slab in our DFT code, with a search for lower electronic states, 2 runs (153 to 154 atoms): 261 to 403 s each on 16 vCPUs (AMD EPYC).", "optB88-vdW single point on a slab in our DFT code, with a search for lower electronic states, 2 runs (153 to 154 atoms): 94 to 172 s each on 16 vCPUs (AMD EPYC, Intel Xeon).", "RPBE single point on a slab in our DFT code, with a search for lower electronic states, 2 runs (153 to 154 atoms): 75 to 184 s each on 16 vCPUs (AMD EPYC, Intel Xeon).", "rev-vdW-DF2 force constants of an adsorbate by finite differences in our DFT code (154 atoms): 178 s on 16 vCPUs (AMD EPYC)."]}